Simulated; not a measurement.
{"formula": "La3Ni", "space_group": "P2_1/m", "property": "Bader charges", "method": {"name": "r²SCAN, with Bader's analysis of the density", "program": "our DFT code", "known_error": "In our tests on over 100 crystals, our DFT code's and VASP's mean charges of an element differed by 0.01 e in the median, and by about 0.3 e at most, in perchlorates, where our DFT code's match a calculation with all the electrons."}, "notes": ["Sites are numbered by element in the order of the structure's list, and are given only where an element's atoms differ by 0.05 e or more.", "A Bader charge is not an oxidation state: in a salt it's usually smaller, and in an alloy it also counts how the atoms share the space.", "Our own script averages the atoms' charges, and gives any maximum of the density on a bond between two like atoms of a non-metal or metalloid to those atoms."], "caution": "Some of these results are doubtful; see the notes after them.", "structure": {"cell": {"a": 7.411, "b": 3.845, "c": 8.91, "beta": 102.04}, "sites": [["La", "2e", 0.079, 0.25, 0.3485], ["La", "2e", 0.5942, 0.25, 0.3496], ["La", "2e", 0.7397, 0.25, 0.9705], ["Ni", "2e", 0.2067, 0.25, 0.7931]], "relaxed_in": "r²SCAN", "starting_structure": "a calculated one from the Alexandria database"}, "values": {"mean_charges_e": null}, "ground_state": {"method": "r²SCAN", "program": "our DFT code", "energy_above_hull_meV_per_atom": 28, "magnetic_order": "ferromagnetic", "kind_of_order_is_decided_in_this_method": false}, "notes_on_the_results": {"notes": ["A run for this analysis departs from the ground state's: a moment differs by 0.18 μB. So one of the two isn't converged, or they are in different states. For that reason its figures, which follow, don't count as the crystal's values.", "Bader charges, in e, as each element's mean: La +0.56 and Ni −1.67.", "Where an element's atoms differ, their charges by site are: La1 +0.51, La2 +0.39 and La3 +0.77.", "The atoms' regions have mean volumes, in Å³, of: La 32.3 and Ni 27.1.", "The remaining notes are on the crystal's structure and ground state.", "The crystal lies 28 meV per atom above another structure of this formula, one from the Materials Project in space group Pnma.", "The magnetic order is undecided, since a rougher run with opposed spins, which are slight within the atomic spheres, ended near or below parallel spins and wasn't followed up. DFT often gives a metal weak moments that the real one lacks, so this one's may not be real."]}, "run_times": {"this_property": ["Our DFT code, r²SCAN single point with Bader charges (8 atoms, 360 k-points, spin-polarised): 10 min on 16 vCPUs (Intel Xeon)."]}}